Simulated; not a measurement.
{"formula": "Rb5AuO2S", "space_group": "P4/mmm", "property": "refractive index and optical absorption", "method": {"name": "r²SCAN+rVV10 by independent particles, moved to HSE06's gap, without excitons, local fields, phonons or spin–orbit coupling", "program": "dft", "known_error": "In our tests on 54 crystals with direct gaps over 1.2 eV, it missed the refractive index measured below the gap by 3% on average, while Abbe numbers were about a quarter too high, and absorption near the edge was often only half the measured."}, "notes": ["If p, d or f levels of Au form a band edge, spin–orbit coupling mixes them, which can brighten a weak or forbidden transition, though not one that parity forbids, and can shrink the spread between polarisations.", "The onsets share the error of HSE06's gap. In our tests on 150 semiconductors to which it gave 1 to 4 eV, HSE06 missed the measured gap by 0.3 eV on average, and was up to about 1 eV too narrow in ionic ones.", "The remaining notes are on the crystal's structure and ground state.", "In our tests on compounds of Rh, Ir, Pd, Pt or Au with oxygen or a halogen, the gap in r²SCAN+rVV10 was typically 30 to 50% narrower than HSE06's, which may itself be too wide.", "With spin–orbit coupling a gap in r²SCAN+rVV10 is usually too narrow, so it needn't be nearer the real one than the gap without."], "caution": "Some of these results are doubtful; see the notes after them.", "values": {"refractive_index_at_long_wavelengths": 1.76, "electronic_permittivity": 3.1, "refractive_index_at_589_nm": 1.82, "refractive_index_at_589_nm_by_polarisation": {"across c": 1.78, "along c": 1.9}, "birefringence_at_long_wavelengths": 0.095, "birefringence_at_589_nm": 0.124, "abbe_number": null, "onset_of_direct_absorption_at_1_per_μm_eV": 3.04, "onset_above_band_gap_eV": 0.56, "onset_of_direct_absorption_at_10_per_μm_eV": 3.86, "direct_absorption_at_589_nm_per_μm": 0, "efficiency_of_an_ideal_solar_cell_0.5_μm_thick_by_direct_absorption_percent": 3.0}, "structure": {"cell": {"a": 5.468, "c": 9.296}, "sites": [["Rb", "1a", 0, 0, 0], ["Rb", "4i", 0, 0.5, 0.2477], ["Au", "1b", 0, 0, 0.5], ["O", "2g", 0, 0, 0.2854], ["S", "1c", 0.5, 0.5, 0]], "relaxed_in": "r²SCAN+rVV10", "starting_structure": "a guess, made by putting other elements into a structure that a learned potential had relaxed, and scaling its cell"}, "ground_state": {"method": "r²SCAN+rVV10", "program": "dft", "energy_above_hull_meV_per_atom": 20, "magnetic_order": "none"}, "notes_on_the_results": {"notes": ["Every transition is moved up by 1.12 eV, which makes the least direct gap 2.56 eV, as in HSE06. The band gap in HSE06 is 2.47 eV, and without phonons nothing is absorbed between the two.", "The transition across r²SCAN+rVV10's least direct gap, at X, is forbidden or nearly so: its Kane energy 2|p|²/m is under 0.01 eV. The first transition at that point whose mean Kane energy is 1 eV or more lies 2.55 eV higher.", "Direct absorption that is under 1 per μm, but can still matter in a thick piece, begins at the least direct gap of 2.56 eV.", "Some polarisation reaches 1 per μm at 3.01 eV, and at 3.59 eV all of them do, a spread of 0.58 eV. By axis, it is first reached at 3.59 eV across c and 3.01 eV along c. In between, the strongest absorption falls back to 1.4 per μm, at 3.56 eV.", "Up to 10 eV, the mean ε₂, smoothed by 0.1 eV, has 5 peaks, of which the lowest in energy and the most prominent are 0.31 at 3.2 eV, 2.9 at 5.6 eV, 3.5 at 6.6 eV and 3.3 at 7.4 eV.", "The mean index rises by 0.0524 from 656 to 486 nm, for an Abbe number of 15.7, which doesn't count, since the crystal absorbs at or near those wavelengths.", "Sunlight (AM1.5G) offers 6.6 mA/cm² above the band gap of 2.47 eV, of which a film 500 nm thick on a mirror, with no reflection at its front, absorbs 1.5 by direct transitions. With only the radiative loss of a perfect absorber with that gap, a film's efficiency would be 3.0%.", "Spin–orbit coupling, which is left out, narrows the least direct gap by 0.05 eV, and may move the onsets by as much."]}, "run_times": {"this_property": ["HSE06 single point with band energies (9 atoms, 75 k-points, bands at 3 k-points): 22 s on 16 vCPUs (Intel Xeon).", "r²SCAN+rVV10 single point with independent-particle optics (9 atoms, 75 k-points, 90 bands, k·p interpolation between the k-points): 34 s on 4 vCPUs (Intel Xeon).", "r²SCAN+rVV10 single point with independent-particle optics (9 atoms, 75 k-points, 1 k-point for the optics, 15 empty bands): 18 s on 4 vCPUs (Intel Xeon).", "Together these used 9.3 vCPU-minutes."]}}